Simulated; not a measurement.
{"what": "The passage of one Rh atom through monolayer 1H-MoS₂ with two S vacancies, one in each face and as close as they can be, at 6% biaxial tension.", "series": ["Metals through monolayer 1H-MoS₂ with two S vacancies, one in each face and as close as they can be, at 6% biaxial tension (the metal changes)", "Rh through monolayer 1H-MoS₂ with two S vacancies, one in each face and as close as they can be, under biaxial tension (the strain changes)"], "method": "Plane-wave PAW DFT in our DFT code, with a smooth cutoff about 450 eV, Gaussian smearing of 0.01 eV, a dipole correction and a search for lower electronic states at each minimum and top. Structures, and every value that names no other method, are from r²SCAN+rVV10 on Γ alone, at its own lattice constant. The values of HSE06+rVV10, rev-vdW-DF2, RPBE are single points at those structures, and not their own minima or saddles. HSE06's rVV10 has our DFT code's own fitted damping. RPBE has no dispersion. Each value under energies includes the change that r²SCAN+rVV10 gave on a Γ-centred 3×3 k-mesh. The periodic cell is neutral, with one guest, and the sheet free-standing, with no substrate, metal film or field. Energies are static, with no zero-point or thermal terms, and with collinear spin and no spin–orbit coupling.", "search": "The learned potential PET-MAD-S 1.6 proposed the structures: it dropped the atom on up to ten spots of each face (or of one, where they're alike) and put it at 16 random places in the sheet, all within 2.5 Å of the defect's middle, and relaxed 1 way through, of which 1 had its minima relaxed in DFT. The minima and tops given here were then relaxed in r²SCAN+rVV10, with every atom free and the cell fixed, the tops by a climbing elastic band. The atom was also dropped into the widest channel in r²SCAN+rVV10 itself. The path is the lowest over all those hops, which may be joined through copies by symmetry. Hops that looked far lower than the highest weren't climbed. No path was tried on which the atom stays behind in place of one of the sheet's, so a lower route may exist.", "lab_check": "The barriers are unchecked, as we found no measured one for a metal's passage through a known opening. Against related measurements, mostly on supported sheets or bulk crystals, r²SCAN+rVV10 missed two of our marks. Taking a top under the free atom's energy plus 0.3 eV as passable, it gave 4 of 5 reported outcomes (3 of them inferred with DFT's help), but not the only one that was blocked, Au at bilayer silica. For K on graphene it gave a binding 46% (0.46 eV) stronger, and a height just over 7% lower, than those on graphite, against marks of 25% and 7%. It met our marks on 6 bond lengths in graphene's holes (1.2% off on average; 4 are EXAFS fits of N-doped carbon powders) and on adatoms' sites and magnetism (5 of 6 right, but not Co's site).", "known_errors": "The search can miss a lower path or minimum. A second one, with other random starts and twice the effort, moved 5 of 58 random cases' barriers by over 0.1 eV: one down by 0.4 eV (53%), and four up by 8 to 14%. Another learned potential led DFT to a barrier over 0.1 eV lower in 2 of 27 (by 4 to 5%), and to such a deeper minimum in 1 of 28 (by 7% of its binding). Cells about twice as large moved 10 barriers by 0.05 eV on average (1.5% of their mean, but 45% of the smallest), and their binding energies by up to 7%, though the cases that depend most on the k-mesh weren't among them. In 4 cases VASP, on the same structures, differed by up to 0.02 eV in the barrier (at most 8%) and up to 0.13 eV in the binding energy (29% of that one).", "definitions": "A minimum counts if the guest has pulled none of the sheet's atoms from its place and lies within 3.3 Å of the defect's axis, or else only where no other was found. A landing is the lowest such one that an atom dropped from that side relaxed into, which can lie within the sheet, or at which the proposed paths stopped at over 2.1 Å from the middle on that side, if the way from there has the same top. A barrier is the path's top over that landing, so it leaves out the energy to get away again afterwards. The binding energy is the free atom's and the empty sheet's, less that of the deepest minimum that counts, which needn't lie on the path. A height is over the sheet's middle plane, as that lies about the atom. The solid metal is fcc Rh.", "empty_sheet": {"cell": "Mo27S52", "unstrained_lattice_constant_A": 3.172, "faces_are_alike": true, "widest_straight_channel_radius_to_the_nuclei_A": 1.88, "cell_moment_muB": {"r²SCAN+rVV10": 0.0, "HSE06+rVV10": 0.0, "rev-vdW-DF2": 0.0, "RPBE": 0.0}, "highest_filled_and_lowest_empty_level_from_the_upper_vacuum_eV": {"r²SCAN+rVV10": [-5.77, -5.45], "HSE06+rVV10": [-6.1, -5.48]}, "about": "This is the lowest form that was found from starts near the plain cut. One whose atoms have hopped to other sites could be lower.", "largest_move_as_the_opening_relaxed_A": 0.12}, "free_atom_moment_muB": {"r²SCAN+rVV10": 3.0, "HSE06+rVV10": 3.0, "rev-vdW-DF2": 3.0, "RPBE": 3.0}, "outcome": "In r²SCAN+rVV10 the cell's moment is 1 μB at the upper landing and 3 at the top, so the barrier assumes that the spin changes freely on the way. In r²SCAN+rVV10 the opening holds the atom 3.1 eV more tightly than the perfect sheet does, so getting away costs more than passing.", "energies": {"barrier_from_above_eV": {"r²SCAN+rVV10": 0.39, "HSE06+rVV10": 0.38, "rev-vdW-DF2": 0.31, "RPBE": 0.46}, "binding_energy_eV": {"r²SCAN+rVV10": 6.48, "HSE06+rVV10": 6.47, "rev-vdW-DF2": 6.46, "RPBE": 5.14}, "top_over_the_free_atom_eV": {"r²SCAN+rVV10": -6.09, "HSE06+rVV10": -6.1, "rev-vdW-DF2": -6.16, "RPBE": -4.68}, "deepest_minimum_over_the_solid_metal_eV": {"r²SCAN+rVV10": -0.69}, "top_over_the_solid_metal_eV": {"r²SCAN+rVV10": -0.3}, "deepest_minimum_over_an_adatom_on_the_perfect_sheet_eV": {"r²SCAN+rVV10": -3.09, "HSE06+rVV10": -3.53, "rev-vdW-DF2": -2.72, "RPBE": -2.37}, "top_over_an_adatom_on_the_perfect_sheet_eV": {"r²SCAN+rVV10": -2.7, "HSE06+rVV10": -3.15, "rev-vdW-DF2": -2.41, "RPBE": -1.91}}, "agreement": {"barrier_from_above": "The 4 functionals span 0.15 eV (38% of r²SCAN+rVV10's value), and agree on the sign.", "binding_energy": "The 4 functionals span 1.34 eV (21% of r²SCAN+rVV10's value), and agree on the sign.", "top_over_the_free_atom": "The 4 functionals span 1.48 eV (24% of r²SCAN+rVV10's value), and agree on the sign."}, "rates": {"about": "log₁₀ of the passages a second of an atom at the upper landing, by Arrhenius's law with an assumed, and not calculated, attempt frequency of 10¹³ per second. It leaves out getting away on the far side, and the atom's leaving by easier ways.", "at_100_C": {"r²SCAN+rVV10": 7.7, "HSE06+rVV10": 7.9, "rev-vdW-DF2": 8.8, "RPBE": 6.8, "spread_in_decades": 2.0}, "at_400_C": {"r²SCAN+rVV10": 10.1, "HSE06+rVV10": 10.2, "rev-vdW-DF2": 10.7, "RPBE": 9.6, "spread_in_decades": 1.1}}, "landing_from_above": {"height_A": 0.65, "nearest_neighbours_A": {"Mo": [2.39, 2.39, 2.4]}, "guest_hirshfeld_moment_muB": 0.07, "guest_bader_charge_e": -0.59, "largest_move_of_a_sheet_atom_A": 0.48, "cell_moment_muB": {"r²SCAN+rVV10": 1.0, "HSE06+rVV10": 1.0, "rev-vdW-DF2": 1.0, "RPBE": 1.0}, "highest_filled_and_lowest_empty_level_from_the_upper_vacuum_eV": {"r²SCAN+rVV10": [-5.79, -5.45], "HSE06+rVV10": [-6.11, -5.36]}}, "top_of_the_path": {"height_A": -0.0, "nearest_neighbours_A": {"Mo": [2.36, 2.36, 2.37]}, "guest_hirshfeld_moment_muB": 0.1, "guest_bader_charge_e": -0.63, "largest_move_of_a_sheet_atom_A": 0.56, "cell_moment_muB": {"r²SCAN+rVV10": 3.0, "HSE06+rVV10": 3.0, "rev-vdW-DF2": 1.0, "RPBE": 1.0}, "highest_filled_and_lowest_empty_level_from_the_upper_vacuum_eV": {"r²SCAN+rVV10": [-5.83, -5.71], "HSE06+rVV10": [-6.17, -5.86]}, "energy_of_bending_the_sheet_alone_eV": 0.61}, "path": {"about": "From above to below, in r²SCAN+rVV10, without the finer mesh. Energies count from the landing from above, and the images' include the smearing's entropy.", "steps": [{"minimum_eV": 0.0, "height_A": 0.65, "nearest_neighbours_A": {"Mo": [2.39, 2.39, 2.4]}}, {"hop": "climbed", "top_eV": 0.42, "images_height_A": [0.65, 0.37, -0.0, -0.38, -0.66], "images_eV": [0.0, 0.15, 0.42, 0.14, 0.0], "images_cell_moment_muB": [1.0, 1.0, 3.0, 1.0, 1.0]}, {"minimum_eV": 0.0, "height_A": -0.65, "nearest_neighbours_A": {"Mo": [2.39, 2.39, 2.4]}}], "crosses_this_far_from_the_axis_A": 0.1}, "structures": {"about": "Cartesian positions in Å, from r²SCAN+rVV10, of the guest and of 24 of the sheet's atoms about its way.", "cell": [[15.132, 8.737, 0.0], [-15.132, 8.737, 0.0], [0.0, 0.0, 17.0]], "empty": ["Mo 3.30 -1.90 0.00", "Mo 1.60 0.91 0.00", "S 3.27 0.02 1.50", "S 3.27 0.02 -1.50", "Mo 5.02 0.98 0.00", "Mo -1.61 0.93 0.00", "Mo -3.36 3.86 0.00", "S -1.65 2.82 1.50", "S -1.65 2.82 -1.50", "Mo 0.00 3.81 0.00", "S 1.65 2.81 1.50", "S 1.65 2.81 -1.50", "Mo 3.35 3.85 0.00", "Mo -1.66 -4.83 0.00", "Mo -3.30 -1.90 0.00", "S -1.61 -2.84 1.50", "S -1.61 -2.84 -1.50", "Mo 1.66 -4.83 0.00", "Mo 0.01 -1.84 0.00", "S 1.62 -2.84 1.50", "S 1.62 -2.84 -1.50", "Mo -5.02 0.98 0.00", "S -3.27 0.02 1.50", "S -3.27 0.02 -1.50"], "landing_from_above": ["Rh 0.04 -0.02 0.64", "Mo 3.39 -1.96 0.01", "Mo 1.98 1.20 -0.03", "S 3.45 0.02 1.50", "S 3.46 0.00 -1.51", "Mo 5.13 0.98 0.00", "Mo -1.96 1.13 -0.01", "Mo -3.41 3.95 0.00", "S -1.74 2.97 1.51", "S -1.73 2.99 -1.52", "Mo 0.00 3.90 0.01", "S 1.76 3.01 1.52", "S 1.74 3.03 -1.54", "Mo 3.42 3.98 -0.01", "Mo -1.74 -4.95 -0.01", "Mo -3.37 -1.95 0.01", "S -1.73 -3.03 1.52", "S -1.76 -3.02 -1.54", "Mo 1.72 -4.93 -0.01", "Mo -0.05 -2.31 -0.03", "S 1.71 -3.00 1.49", "S 1.73 -3.00 -1.51", "Mo -5.13 0.98 0.00", "S -3.45 0.02 1.51", "S -3.45 0.00 -1.52"], "top_of_the_path": ["Rh 0.06 -0.03 0.00", "Mo 3.40 -1.96 0.00", "Mo 2.04 1.25 0.00", "S 3.47 0.00 1.50", "S 3.47 0.00 -1.51", "Mo 5.14 0.96 0.00", "Mo -1.99 1.15 0.00", "Mo -3.41 3.97 0.00", "S -1.74 2.99 1.51", "S -1.74 2.99 -1.51", "Mo 0.02 3.90 0.00", "S 1.76 3.06 1.54", "S 1.76 3.06 -1.54", "Mo 3.41 4.01 0.00", "Mo -1.77 -4.96 0.00", "Mo -3.37 -1.96 0.00", "S -1.77 -3.05 1.54", "S -1.77 -3.05 -1.54", "Mo 1.74 -4.93 0.00", "Mo -0.07 -2.39 0.00", "S 1.74 -3.01 1.50", "S 1.74 -3.01 -1.50", "Mo -5.14 0.97 0.00", "S -3.46 0.01 1.51", "S -3.46 0.01 -1.51"]}, "run_times": ["relaxation with r²SCAN+rVV10 in our DFT code (3 atoms): 6 s on 8 vCPUs (AMD EPYC).", "starting structures, relaxed by the learned potential PET-MAD-S 1.6 (79 atoms): 60 s on 4 vCPUs (AMD EPYC).", "r²SCAN+rVV10 relaxations in our DFT code, with searches for lower electronic states, 18 runs (79 to 80 atoms): 336 to 1,759 s each on 16 vCPUs (AMD EPYC).", "a search for resting places and paths, by the learned potential PET-MAD-S 1.6 (80 atoms): 182 s on 8 vCPUs (AMD EPYC).", "r²SCAN+rVV10 climbing elastic band in our DFT code, with a search for lower electronic states at its top (80 atoms): 1,440 s on 16 vCPUs (Intel Xeon).", "single points in our DFT code, with searches for lower electronic states, by r²SCAN+rVV10, rev-vdW-DF2, RPBE, 4 runs (1 to 80 atoms): 60 to 1,699 s each on 16 vCPUs (AMD EPYC).", "HSE06+rVV10 single point in our DFT code, started from r²SCAN+rVV10's, with searches for lower electronic states, 4 runs (1 to 80 atoms): 14 to 103 s each on one H200.", "single points in our DFT code, with searches for lower electronic states, by r²SCAN+rVV10 (79 atoms): 323 s on 16 vCPUs (AMD EPYC).", "r²SCAN+rVV10 relaxation of the solid metal in our DFT code (1 atoms): 10 s on 8 vCPUs (AMD EPYC)."]}